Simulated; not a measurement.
{"formula": "Sr2RhGa", "space_group": "R3m", "property": "optical response and colour of a metal", "method": {"name": "r²SCAN+rVV10", "program": "dft", "known_error": "In our tests on 21 metals, its reflectance near 633 nm missed the measured one by 4 percentage points in the median, but by 19 to 28 in copper, TiN and AuAl₂, and in an earlier test by 38 in VN."}, "notes": ["The spectrum is that of independent particles, without local fields or spin–orbit coupling. The free electrons' damping isn't calculated, but taken as 0.1 eV. The transitions between bands are smeared by 0.1 eV, and their lifetimes, which would smooth peaks and dips, are left out.", "A reflectance is a flat surface's at normal incidence, and the colour is that of its mirror reflection in daylight. They and ε are means over polarisations. The film is free-standing and has that mean ε, and the sunlight is AM1.5G. The sphere is far smaller than the wavelength, and a value for a range is a mean over photon energy. The dip is the lowest clear local minimum from 390 to 750 nm, and its place is only rough.", "Local fields would change ε most for light polarised perpendicular to its layers.", "The lowest plasmon is taken as the first energy at which ε₁ rises through zero with an ε₂ under 2, or under 5 if that zero is sharp. The strongest peak of energy loss can lie far higher."], "values": {"unscreened_plasma_energy_of_free_electrons_eV": 3.81, "least_unscreened_plasma_energy_over_polarisations_eV": 3.04, "polarisation_of_plasmon_and_onset": "across c", "lowest_plasmon_eV": 5.28, "interband_onset_eV": null, "reflectance_percent": {"450 nm": 50, "550 nm": 51, "633 nm": 49, "650 nm": 49}, "permittivity_at_633_nm": {"ε1": -3.6, "ε2": 10}, "dip_in_reflectance": {"wavelength_nm": 480, "reflectance_percent": 48}, "interband_ε2": {"0.5 eV": 76, "0.75 eV": 23, "1 eV": 12, "1.25 eV": 9.2, "1.5 eV": 12, "2 eV": 10, "3 eV": 5.3, "5 eV": 1.8}, "plasmonic_quality_−ε1/ε2_at_633_nm": 0.35, "colour_CIELAB": {"L*": 77, "a*": -1, "b*": 1, "C*": 2}, "sunlight_absorbed_by_an_opaque_piece_percent": 42, "daylight_through_a_10_nm_film_percent": 42, "width_of_hyperbolic_range_eV": 0.0, "absorption_of_a_small_sphere_in_water_um2_per_um3": {"400 to 700 nm": 31, "700 to 1350 nm": 11}, "mean_interband_ε2_from_800_to_2500_nm": 21}, "structure": {"cell": {"a": 4.282, "c": 24.484}, "sites": [["Sr", "3a", 0, 0, 0], ["Sr", "3a", 0, 0, 0.1721], ["Rh", "3a", 0, 0, 0.4191], ["Ga", "3a", 0, 0, 0.7528]], "relaxed_in": "r²SCAN+rVV10", "starting_structure": "a calculated one from the Alexandria database"}, "ground_state": {"method": "r²SCAN+rVV10", "program": "dft", "energy_above_hull_meV_per_atom": 17, "magnetic_order": "none"}, "notes_on_the_results": {"notes": ["The free electrons' plasma energy is 3.81 eV (4.1 across c and 3.0 along c). The plasmon is given for light polarised across c, where the crystal conducts best. With the transitions between bands, the lowest plasmon lies at 5.28 eV, where that polarisation's ε₁ rises through zero and ε₂, with the free electrons' part, is 1.5. By axis, the lowest plasmons are: 5.28 eV across c and none under 8 eV (a zero at 1.30 eV is too damped) along c.", "Up to 8 eV, the mean ε₂ of the transitions between bands has a local peak of 13 at 1.5 eV. For light polarised across c, the ε₂ of the transitions between bands is already over 1 at 0.3 eV, the lowest energy that is looked at, so no onset is given. A clear window, in which it stays under 1 just above the plasmon, is looked for only where the plasmon lies under 5 eV.", "At 633 nm, by axis, ε is −6.6 + 12i across c and 2.3 + 6.6i along c. Depending on the polarisation, it reflects 59% across c and 30% along c, a contrast of 29 points.", "Between 0.5 and 5 eV, a small sphere of it in water absorbs with its most prominent peak at 4.28 eV, where its cross-section for each volume is 114 μm² per μm³ and ε is −2.1 + 2.4i for the polarisation that absorbs most. The sphere's plasmon needs ε₁ near −3.5 and a small ε₂.", "From 3.83 eV to 5.28 eV, ε₁ is negative for one polarisation and positive for another, and that is the widest of several such stretches. But to count as hyperbolic it has to be larger in size than ε₂ in both, and no such range is 0.05 eV wide. Within that stretch it comes nearest at 4.08 eV, where ε is −2.4 + 2.8i across c and 0.74 + 3.6i along c."]}, "run_times": {"this_property": ["r²SCAN+rVV10 single point with independent-particle optics (4 atoms, 500 k-points, 77 bands, k·p interpolation between the k-points): 48 s on 4 vCPUs (AMD EPYC)."]}}